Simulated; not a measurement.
{"formula": "Th9PaO20", "space_group": "P-1", "property": "orbital make-up of the electronic states", "method": {"name": "r²SCAN, with Löwdin's projections of the states", "program": "our DFT code", "known_error": "In our tests on 61 crystals, our DFT code and VASP agreed within 0.05 eV on a centre and 1 point on a share nine times in ten, but another choice of orbitals often changes a share by 10 to 60% of itself, and typically moves a centre by 0.1 eV, or by 0.3 for an early metal's d and 0.7 for a metal's p."}, "notes": ["Our DFT code projects the states on free atoms' orbitals, made orthogonal by Löwdin's method, and our own script averages over energy, so counts and shares are approximate.", "A shell's centre is the mean energy of the middle 80% of its filled states, over all its element's atoms, and its marks are the means around their 10% and 90% points. Its count includes its share of the bonds, so a formally empty shell has one too.", "What a shell has below the lowest energy that is counted, as in the 2s bands of N, O and F, is left out, so its count can be short.", "Energies are from the valence-band top, and states are counted down to −12 eV. A shell may have gaps between its marks, so its centre is a mean and needn't be a level. Weight in a distant band can pull a mark far out, and the centre too.", "In reality the 5f states of Pa are much changed by spin–orbit coupling and by correlation, which are left out, so their figures are only a rough guide.", "The shares of the highest filled and the lowest empty state are means over any states that are degenerate with them. Those within 0.3 eV can differ, since a flatter band nearby can outweigh that state.", "In reality the 5f states of Th and Pa are much changed by spin–orbit coupling and by correlation, which are left out, so their figures are only a rough guide.", "The rest of the states lies in shells that aren't named, such as most elements' outer s, or in no orbital, as between the atoms. Most metals' empty p shells aren't projected on, so their neighbours' counts and shares take in part of that weight.", "The d shells of Th and Pa are wide enough to take in part of the neighbours' states, so their weight in the filled states can be too high.", "The f shell of Th is empty in the free atom, so its count is mixed in from other states, and its weight in the filled states depends much on the projection.", "r²SCAN puts the empty f levels of Th too low, so their share of the lowest empty states can be too high.", "These states are calculated without spin–orbit coupling, which would split Th 5f and Th 6d.", "The remaining notes are on the crystal's structure and ground state.", "Few compounds of Pa have been made, so a missing competing phase is likelier than usual.", "A partly filled 5f shell has several states in r²SCAN, and a calculation can end in one that is up to 0.1 eV per atom above the lowest, with another gap and another ranking of the magnetic orders.", "r²SCAN puts the filled 5f levels of protactinium too high and the empty ones too low, so the real gap may be much wider than r²SCAN's, as it was by 1.5 to 2 eV in our tests of three dioxides.", "With spin–orbit coupling a gap in r²SCAN is usually too narrow, so it needn't be nearer the real one than the gap without.", "r²SCAN can choose the wrong magnetic order, or give one to a crystal that really has none."], "caution": "The crystal's structure or ground state is in some doubt; see the notes after the results.", "values": {"filled_shells": {"Th 6d": {"electrons_per_atom": 1.3, "centre_eV": -6.37, "lower_mark_eV": -7.3, "upper_mark_eV": -5.0}, "Th 5f": {"electrons_per_atom": 0.6, "centre_eV": -5.07, "lower_mark_eV": -6.5, "upper_mark_eV": -4.2}, "Pa 6d": {"electrons_per_atom": 1.4, "centre_eV": -6.44, "lower_mark_eV": -7.3, "upper_mark_eV": -5.1}, "Pa 5f": {"electrons_per_atom": 1.7, "centre_eV": -2.44, "lower_mark_eV": -5.9, "upper_mark_eV": 0.0}, "O 2p": {"electrons_per_atom": 4.7, "centre_eV": -5.46, "lower_mark_eV": -7.0, "upper_mark_eV": -4.2}}, "shares_within_0.3_eV_of_the_valence_band_top_percent": {"Pa 5f": 85, "O 2p": 5, "Th 5f": 5, "Th 6d": 4, "the rest": 1}, "shares_within_0.3_eV_of_the_conduction_band_bottom_percent": {"Pa 5f": 60, "Th 5f": 19, "Th 6d": 14, "O 2p": 5, "the rest": 2}, "shares_of_the_highest_filled_state_percent": {"Pa 5f": 84, "O 2p": 6, "Th 6d": 4, "Th 5f": 4, "the rest": 1}, "shares_of_the_lowest_empty_state_percent": {"Pa 5f": 58, "Th 5f": 18, "Th 6d": 17, "O 2p": 5, "the rest": 2}, "other_spins_edge_below_the_valence_band_top_eV": 3.88, "other_spins_edge_above_the_conduction_band_bottom_eV": 0.19, "top_and_bottom_have_opposite_spins": false}, "structure": {"cell": {"a": 6.853, "b": 7.909, "c": 8.842, "alpha": 103.08, "beta": 97.5, "gamma": 106.7}, "sites": [["Th", "1a", 0, 0, 0], ["Th", "2i", 0.1992, 0.3994, 0.3994], ["Th", "2i", 0.1997, 0.8992, 0.3992], ["Th", "2i", 0.4006, 0.3012, 0.801], ["Th", "2i", 0.3994, 0.7997, 0.8004], ["Pa", "1c", 0, 0.5, 0], ["O", "2i", 0.0509, 0.2298, 0.854], ["O", "2i", 0.0517, 0.7244, 0.8499], ["O", "2i", 0.1509, 0.6751, 0.5485], ["O", "2i", 0.1494, 0.1748, 0.5508], ["O", "2i", 0.2467, 0.6211, 0.2452], ["O", "2i", 0.2484, 0.1239, 0.25], ["O", "2i", 0.3491, 0.5756, 0.9495], ["O", "2i", 0.3494, 0.0753, 0.9498], ["O", "2i", 0.451, 0.0262, 0.6499], ["O", "2i", 0.451, 0.5249, 0.6498]], "relaxed_in": "r²SCAN", "starting_structure": "a guess, made by putting other elements into another crystal's structure, and relaxing or resizing it with learned potentials"}, "ground_state": {"method": "r²SCAN", "program": "our DFT code", "energy_above_hull_meV_per_atom": 5, "magnetic_order": "ferromagnetic", "kind_of_order_is_decided_in_this_method": false}, "notes_on_the_results": {"notes": ["The remaining notes are on the crystal's structure and ground state.", "The ground state's moments on protactinium are the spins alone, without the orbital moments that spin–orbit coupling brings. The real moments on protactinium, and their order, may be quite different, or they may vanish.", "The magnetic order is undecided, since the lowest states are too close to rank with confidence."]}, "run_times": {"this_property": ["Our DFT code, r²SCAN single point with density of states (30 atoms, 80 k-points, 504-point k-mesh for the density of states, spin-polarised): 16 min on 16 vCPUs (Intel Xeon)."]}}